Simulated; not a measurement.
{"formula": "ScNiGe3", "space_group": "Cmmm", "property": "orbital make-up of the electronic states", "method": {"name": "r²SCAN, with Löwdin's projections of the states", "program": "our DFT code", "known_error": "In our tests on 61 crystals, our DFT code and VASP agreed within 0.05 eV on a centre and 1 point on a share nine times in ten, but another choice of orbitals often changes a share by 10 to 60% of itself, and typically moves a centre by 0.1 eV, or by 0.3 for an early metal's d and 0.7 for a metal's p."}, "notes": ["Our DFT code projects the states on free atoms' orbitals, made orthogonal by Löwdin's method, and our own script averages over energy, so counts and shares are approximate.", "A shell's centre is the mean energy of the middle 80% of its filled states, over all its element's atoms, and its marks are the means around their 10% and 90% points. Its count includes its share of the bonds, so a formally empty shell has one too.", "Energies are from the Fermi level, and states are counted down to −12 eV, or −17 for Sc 3d, Ge 4s and Ge 4p. A shell may have gaps between its marks, so its centre is a mean and needn't be a level. Weight in a distant band can pull a mark far out, and the centre too.", "Densities of states are of both spins, and are converged to about 5%, except beside narrow peaks and in dips. Those at the Fermi level are averaged over about 0.1 eV, so beside a steep edge they take in its tail.", "The rest of the states lies in shells that aren't named, such as most elements' outer s, or in no orbital, as between the atoms. Most metals' empty p shells aren't projected on, so their neighbours' counts and shares take in part of that weight.", "The d shell of Sc is wide enough to take in part of the neighbours' states, so its weight in the filled states and at the Fermi level can be too high."], "values": {"filled_shells": {"Sc 3d": {"electrons_per_atom": 1.9, "centre_eV": -2.16, "lower_mark_eV": -6.9, "upper_mark_eV": -0.3}, "Ni 3d": {"electrons_per_atom": 8.9, "centre_eV": -2.84, "lower_mark_eV": -4.4, "upper_mark_eV": -1.4}, "Ge 4s": {"electrons_per_atom": 1.4, "centre_eV": -9.38, "lower_mark_eV": -12.2, "upper_mark_eV": -4.4}, "Ge 4p": {"electrons_per_atom": 2.9, "centre_eV": -4.05, "lower_mark_eV": -9.0, "upper_mark_eV": -1.2}}, "states_at_the_fermi_level_per_eV_per_atom": 0.27, "mean_states_per_eV_per_atom_in_ranges_from_the_fermi_level": {"−1.5 to 0 eV": 0.43, "−0.3 to 0 eV": 0.27, "0 to 0.3 eV": 0.24, "0 to 1.5 eV": 0.39}, "shares_at_the_fermi_level_percent": {"Sc 3d": 43, "Ge 4p": 30, "Ni 3d": 18, "Ge 4s": 5, "the rest": 4}, "states_at_the_fermi_level_per_eV_per_atom_of_its_element": {"Sc 3d": 0.57, "Ni 3d": 0.24, "Ge 4s": 0.02, "Ge 4p": 0.13}}, "structure": {"cell": {"a": 3.998, "b": 21.199, "c": 3.964}, "sites": [["Sc", "4i", 0, 0.1688, 0], ["Ni", "4j", 0, 0.3879, 0.5], ["Ge", "4i", 0, 0.442, 0], ["Ge", "4j", 0, 0.0584, 0.5], ["Ge", "4j", 0, 0.2828, 0.5]], "relaxed_in": "r²SCAN", "starting_structure": "a calculated one from the Open Quantum Materials Database"}, "ground_state": {"method": "r²SCAN", "program": "our DFT code", "energy_above_hull_meV_per_atom": 39, "magnetic_order": "none"}, "notes_on_the_results": {"notes": ["Within 1.5 eV of the Fermi level the density of states, per eV and atom and averaged over about 0.1 eV, is highest (0.87) at the upper end of that range. Within 1.5 eV of the Fermi level it is lowest (0.19) at +0.55 eV."]}, "run_times": {"this_property": ["Our DFT code, r²SCAN single point with density of states (10 atoms, 9×9×9 k-mesh, 17×17×17 k-mesh for the density of states): 48 s on 16 vCPUs (AMD EPYC)."]}}